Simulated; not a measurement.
{"step": "CH2CC* → CHCC* + H*", "face": "Cu(111)", "about": "Part of a network of reactions for the thermal atomic layer deposition of Cu on itself. The slab was cut from the crystal at rev-vdW-DF2's lattice (a = 3.608 Å), and is 6.2 Å thick, with its lowest 50% of atoms held. In rev-vdW-DF2's tests of this slab with Cl, CO and an adatom, a finer k-mesh than the energies' moved an energy of adsorption by up to 0.02 eV (1.4%), a wider cell (where the site was the same) by 0.03 eV (2.2%), and more held layers by 0.04 eV (3.0%), where the percentages are of those energies' mean size.", "method": "Plane-wave PAW DFT in our DFT code. rev-vdW-DF2 made the structures and vibrations, from starts that learned potentials proposed, and r²SCAN+rVV10, optB88-vdW and RPBE are single points on those structures. optB88-vdW is close kin to rev-vdW-DF2, so their agreement shows little, and RPBE has no dispersion, so it binds large fragments too weakly. A star marks what is adsorbed. Each fragment is alone in its cell on a clean face, where a film that grows is crowded and rough. Energies are electronic, with no zero-point energy unless they say so. The slab is Cu64, with its lowest 32 atoms held, in a cell of 0.90 nm² by 22.5 Å, with a dipole correction. Its k-mesh is 2×2 shifted for structures and 4×4 shifted for energies, which are extrapolated from a Gaussian smearing of 0.2 eV. Each energy had a search for lower electronic states. rev-vdW-DF2's also tested for a magnet, and the other methods have spin only where it found one. Wavenumbers are with the slab held still, so by the reduced mass the stretch of a bond to one of its atoms is too low, by up to about half where that atom is much the lighter. Reactants and products are each at their lowest found, and apart, from runs that aren't among those timed here. Atoms count as bonded within 1.22 times the sum of their covalent radii plus 0.1 Å, and hollows of different stacking aren't told apart.", "search": "The learned potential PET-MAD began 18 scans and 40 guesses with the bonds half made, and refined the lowest, which it also tried at 24 other places. Another learned potential climbed from 32 copies of the lowest tops. DFT tried 3 of the lowest paths, and a lower one may exist. Moves between sites and conformers are taken to be faster than the step. One calculator jumped between all these structures, which is the likely cause of any warning on its trajectory's energy.", "known_errors": ["Against 15 barriers of small molecules on Ru, Rh, Ir and NiAl, derived from measurements (three are those of functionals that match molecular beams, one of them RPBE), the mean absolute error was 0.41 eV (46% of the mean size) in rev-vdW-DF2, 0.50 (55%) in r²SCAN+rVV10, 0.35 (39%) in optB88-vdW and 0.16 (18%) in RPBE. On average rev-vdW-DF2 put the 7 from the gas 0.56 eV (77%) too low, the 5 splittings on the surface 0.29 eV (31%) too low and the 3 recombinations 0.28 eV (22%) too high. In rev-vdW-DF2, 29 differences between them of over 0.2 eV (0.87 on average) were 58% off, and 86% had the right sign. So rev-vdW-DF2 missed our pass mark (0.2 eV and 25%, with differences under 50% off and 85% right in sign). RPBE met it. Trends between faces are barely tested. No measured case had a halogen, a precursor or a large ligand, or was on Mo or a silicide.", "A random 162 steps were searched again on PET-MAD alone, about three times as hard and from another seed. In rev-vdW-DF2 its top was over 0.1 eV lower (about 14% of a typical barrier) in 24, and that much higher in 11. Only 10 of the lower ones were converged saddles that lead to the products, and those were at most 0.5 eV lower.", "As a test of the program alone, VASP made r²SCAN+rVV10 single points on the same structures for 1099 steps of smaller fragments without spin. Its barriers differed from our DFT code's by a mean 0.004 eV (0.6% of their mean size), and by at most 0.03."], "outcome": "The top is a saddle that was converged on DFT's forces, with a negative curvature along its mode. DFT relaxations from its two sides gave the structures before and after it. Those could stop at 0.05 eV/Å, so either may be a shelf and no true minimum.", "top_above_the_reactants_eV": {"rev-vdW-DF2": 1.43, "r²SCAN+rVV10": 1.43, "optB88-vdW": 1.5, "RPBE": 1.54, "range": "0.11 eV, 7% of their mean size (0.07 eV without RPBE)"}, "reaction_energy_eV": {"rev-vdW-DF2": 0.76, "r²SCAN+rVV10": 0.65, "optB88-vdW": 0.81, "RPBE": 0.87, "range": "0.22 eV, 28% of their mean size (0.16 eV without RPBE)", "signs": "agree"}, "rates": {"about": "By transition-state theory, at kT/h over the highest in free energy of the top and the two sides, with no tunnelling, diffusion or count of equivalent paths. Where two fragments meet, a constant is per site, and is to be multiplied by both coverages. The adsorbate's atoms vibrate harmonically on a rigid slab, with imaginary modes and those under 50 cm⁻¹ raised to that, which understates the entropy of what is loosely bound.", "°C": [200, 300, 400], "forward": {"rev-vdW-DF2_zero_point_change_to_the_top_eV": -0.18, "rev-vdW-DF2_prefactor_over_the_top_at_300_°C_per_s": "5.1e+12", "log10_rate_constant_per_s": {"rev-vdW-DF2": [-0.6, 1.7, 3.4], "r²SCAN+rVV10": [-0.7, 1.7, 3.4], "optB88-vdW": [-1.4, 1.1, 2.9], "RPBE": [-1.9, 0.7, 2.6], "range": [1.3, 1.0, 0.8], "range_without_RPBE": [0.8, 0.6, 0.5]}}, "backward": {"rev-vdW-DF2_zero_point_change_to_the_top_eV": -0.04, "rev-vdW-DF2_prefactor_over_the_top_at_300_°C_per_s": "1.1e+13", "log10_rate_constant_per_s": {"rev-vdW-DF2": [6.2, 7.4, 8.3], "r²SCAN+rVV10": [5.1, 6.5, 7.5], "optB88-vdW": [6.0, 7.3, 8.2], "RPBE": [6.2, 7.5, 8.3], "range": [1.1, 1.0, 0.8], "range_without_RPBE": [1.1, 0.9, 0.8]}}}, "in_rev-vdW-DF2": {"apart": {"CH2CC*": "C to 3 Cu; C to 2 Cu; C to 1 Cu", "CHCC*": "C to 3 Cu; C to 1 Cu; C to 2 Cu", "H*": "H to 3 Cu"}, "along_the_path": {"before": {"eV_against_the_top_on_the_structures_mesh": -1.46, "parting_C3–H4_Å": 1.09, "bonded": "C to 3 Cu; C to 2 Cu; C to 1 Cu"}, "top": {"eV_against_the_top_on_the_structures_mesh": 0.0, "parting_C3–H4_Å": 1.76, "bonded": "C to 3 Cu; C to 1 Cu; C to 2 Cu; H to 1 Cu"}, "after": {"eV_against_the_top_on_the_structures_mesh": -0.57, "parting_C3–H4_Å": 3.01, "bonded": "C to 3 Cu; C to 1 Cu; C to 2 Cu; H to 3 Cu"}}, "at_the_top": {"bonds_to_the_slab_Å": {"C1–Cu(s)": [1.95, 2.03, 2.08], "C2–Cu(s)": [2.14], "C3–Cu(s)": [2.09, 2.09], "H4–Cu(s)": [1.61]}, "own_bonds_Å": {"C1–C2": 1.3, "C2–C3": 1.38, "C3–H5": 1.09}, "bader_charge_e": -0.96, "bader_charges_e": {"C1": -0.33, "C2": -0.39, "C3": -0.23, "H4": -0.09, "H5": 0.09}, "work_function_eV": {"clean": 5.02, "with_it": 4.86}, "d_band_centre_of_the_bonded_atoms_when_clean_eV": -2.44, "largest_move_of_a_slab_atom_Å": 0.26, "wavenumbers_cm-1": "1022i 184 210 272 323 386 401 476 569 702 1000 1057 1380 1685 3063", "structure_Å": "C1 0.00 0.00 1.36; C2 0.51 -1.15 1.67; C3 1.19 -2.35 1.71; H4 2.82 -1.80 1.31; H5 1.33 -2.93 2.63; Cu(s) -1.44 -0.61 0.06; Cu(s) 1.29 -0.48 -0.20; Cu(s) -0.10 1.60 0.24; Cu(s) -0.06 -2.91 0.13; Cu(s) 2.47 -2.85 0.13"}}, "run_times": ["a search for a fragment's poses with the learned potential PET-MAD (69 atoms): 224 s on 16 vCPUs (Intel Xeon).", "a search for a step's saddles with the learned potential PET-MAD (69 atoms): 1,062 s on 16 vCPUs (AMD EPYC).", "rev-vdW-DF2 search for a saddle and its ends in our DFT code, with the learned potential PET-MAD choosing the steps (69 atoms): 1,216 s on 16 vCPUs (Intel Xeon).", "rev-vdW-DF2 relaxation of a slab in our DFT code (64 atoms): 33 s on 16 vCPUs (AMD EPYC).", "rev-vdW-DF2 single point on a slab in our DFT code, with a search for lower electronic states, 3 runs (64 to 69 atoms): 61 to 425 s each on 16 vCPUs (AMD EPYC, Intel Xeon).", "r²SCAN+rVV10 single point on a slab in our DFT code, with a search for lower electronic states, 2 runs (64 to 69 atoms): 156 to 268 s each on 16 vCPUs (AMD EPYC, Intel Xeon).", "optB88-vdW single point on a slab in our DFT code, with a search for lower electronic states, 2 runs (64 to 69 atoms): 51 to 104 s each on 16 vCPUs (AMD EPYC, Intel Xeon).", "RPBE single point on a slab in our DFT code, with a search for lower electronic states, 2 runs (64 to 69 atoms): 42 to 141 s each on 16 vCPUs (AMD EPYC, Intel Xeon).", "searches for saddles and their ends with a learned potential, and not DFT (69 atoms): 11 s on one shared H100.", "rev-vdW-DF2 force constants of an adsorbate by finite differences in our DFT code (69 atoms): 289 s on 16 vCPUs (AMD EPYC)."]}